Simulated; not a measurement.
{"formula": "Sr2RhPt3Bi4", "space_group": "P-4m2", "property": "orbital make-up of the electronic states", "method": {"name": "r²SCAN+rVV10, with Löwdin's projections of the states", "program": "our DFT code", "known_error": "In our tests on 61 crystals, our DFT code and VASP agreed within 0.05 eV on a centre and 1 point on a share nine times in ten, but another choice of orbitals often changes a share by 10 to 60% of itself, and typically moves a centre by 0.1 eV, or by 0.3 for an early metal's d and 0.7 for a metal's p."}, "notes": ["Our DFT code projects the states on free atoms' orbitals, made orthogonal by Löwdin's method, and our own script averages over energy, so counts and shares are approximate.", "A shell's centre is the mean energy of the middle 80% of its filled states, over all its element's atoms, and its marks are the means around their 10% and 90% points. Its count includes its share of the bonds, so a formally empty shell has one too.", "Energies are from the Fermi level, and states are counted down to −12 eV, or −17 for Bi 6s and Bi 6p. A shell may have gaps between its marks, so its centre is a mean and needn't be a level. Weight in a distant band can pull a mark far out, and the centre too.", "Densities of states are of both spins, and are converged to about 5%, except beside narrow peaks and in dips. Those at the Fermi level are averaged over about 0.1 eV, so beside a steep edge they take in its tail.", "The rest of the states lies in shells that aren't named, such as most elements' outer s, or in no orbital, as between the atoms. Most metals' empty p shells aren't projected on, so their neighbours' counts and shares take in part of that weight.", "The empty d shell of Sr is projected on for the shares, and not for the counts.", "The d shell of Sr is wide enough to take in part of the neighbours' states, so its weight at the Fermi level can be too high.", "These states are calculated without spin–orbit coupling, which would split Bi 6p and Pt 5d."], "values": {"filled_shells": {"Rh 4d": {"electrons_per_atom": 8.6, "centre_eV": -1.93, "lower_mark_eV": -3.7, "upper_mark_eV": -0.6}, "Pt 5d": {"electrons_per_atom": 9.2, "centre_eV": -3.31, "lower_mark_eV": -4.8, "upper_mark_eV": -1.7}, "Bi 6s": {"electrons_per_atom": 1.8, "centre_eV": -11.45, "lower_mark_eV": -12.6, "upper_mark_eV": -5.3}, "Bi 6p": {"electrons_per_atom": 3.5, "centre_eV": -3.61, "lower_mark_eV": -5.8, "upper_mark_eV": -0.7}}, "states_at_the_fermi_level_per_eV_per_atom": 0.58, "mean_states_per_eV_per_atom_in_ranges_from_the_fermi_level": {"−1.5 to 0 eV": 0.6, "−0.3 to 0 eV": 0.55, "0 to 0.3 eV": 0.53, "0 to 1.5 eV": 0.38}, "shares_at_the_fermi_level_percent": {"Bi 6p": 34, "Rh 4d": 19, "Pt 5d": 18, "Sr 4d": 15, "Bi 6s": 4, "the rest": 9}, "states_at_the_fermi_level_per_eV_per_atom_of_its_element": {"Sr 4d": 0.42, "Rh 4d": 1.11, "Pt 5d": 0.35, "Bi 6s": 0.06, "Bi 6p": 0.49}}, "structure": {"cell": {"a": 4.817, "c": 10.756}, "sites": [["Sr", "2g", 0, 0.5, 0.2376], ["Rh", "1a", 0, 0, 0], ["Pt", "1b", 0.5, 0.5, 0], ["Pt", "2g", 0, 0.5, 0.6295], ["Bi", "1c", 0.5, 0.5, 0.5], ["Bi", "1d", 0, 0, 0.5], ["Bi", "2g", 0, 0.5, 0.8796]], "relaxed_in": "r²SCAN+rVV10", "starting_structure": "a calculated one from the Alexandria database"}, "ground_state": {"method": "r²SCAN+rVV10", "program": "our DFT code", "energy_above_hull_meV_per_atom": 72, "magnetic_order": "none"}, "notes_on_the_results": {"notes": ["Within 1.5 eV of the Fermi level the density of states, per eV and atom and averaged over about 0.1 eV, is highest (0.88) at the lower end of that range. Within 1.5 eV of the Fermi level it is lowest (0.26) at +0.85 eV."]}, "run_times": {"this_property": ["Our DFT code, r²SCAN+rVV10 single point with density of states, 2 runs (10 atoms, 256 k-points, 1,176-point k-mesh for the density of states): 71 to 92 s each on 16 vCPUs (Intel Xeon).", "Of these, the runs added for the analysis of the shells (methods run: r²SCAN+rVV10) used 25 vCPU-minutes.", "Of these, the runs added for the analysis of the Fermi level (methods run: r²SCAN+rVV10) used 19 vCPU-minutes.", "A calculation may also rest on runs that weren't added for it."]}}